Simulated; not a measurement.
{"property": "binding of a point defect to a dislocation", "host": "InP", "host_structure": "zinc-blende", "dislocation": "perfect 60° dislocation", "burgers_vector": "1/2⟨110⟩, 4.18 Å long", "line": "⟨110⟩", "glide_plane": "{111}", "core": "In core", "form": "glide set, with a 5/7 ring and a single period (rings as seen along the line)", "defect": "Ge in place of In", "series": ["Substitutes for In, and its vacancy, at the perfect 60° dislocation (In core) in InP, by defect", "Ge in place of In at the dislocations of InP, by dislocation"], "definition": "The defect's energy in the perfect crystal less that at its best place found at the core, each over the same cell without it, so that a positive value means attraction. The defect is defined by the atoms added and removed, and may take any shape. The main value has the Fermi level at the middle of each method's own gap, and on each side the charge that HSE06 makes stable there, among those found. The cores' own bands keep their filling.", "cell": "A periodic cell of 576 atoms, 16.7 Å long along the line, has two straight dislocations of opposite sign. Each lies 20 Å from the nearest other, and the cell was strained to cancel its mean stress, except along the line. They were begun undissociated, and the cell is too small for widely split partials. The two cores are chemically unlike, and can carry opposite charges, which shifts each one's electrostatic potential. One dislocation takes the defect.", "method": "Plane-wave PAW DFT in our DFT code, at 0 K, with no vibrations or spin–orbit coupling. Every run has a cutoff of 330 eV (the middle of its fade, and below the program's default for many elements) and Gaussian smearing of 0.01 eV. r²SCAN relaxed the structures, at its own lattice. The values in HSE06 and a dielectric-dependent r²SCAN hybrid (10.3% exact exchange, which is 1/ε∞ in r²SCAN) are single points on those. Each supercell's energy follows our DFT code's search for lower electronic states, magnetic ones included. The reference is a perfect supercell of 576 atoms with the same length along the line. Forces are under 0.02 eV/Å, at the k-point (¼, ¼, ¼). Charged cells have Kumagai and Oba's correction, with r²SCAN's static permittivity (a mean of 12.7), and the two cells are aligned by the potential at the atoms farthest from the cores. A charge counts only where our own test finds its carriers bound to the defect, and not spread through the cell or along a core. A carrier that only a hybrid's own relaxation would trap is missed.", "search": "At the core the learned potential PET-MAD made 56 relaxations, from unlike sites and from random leaps. At each charge of the main search another learned potential relaxed 35 starts. DFT relaxed 25 structures: the lowest of those and some sites picked for their strain or bonding, and at other charges its own lowest and some with a bond opened. The perfect crystal was searched likewise, with 5 in DFT.", "known_errors": "This kind of calculation missed its small check against measurements. In Si, r²SCAN binds neutral O 44% and neutral B 90% more strongly than measured, and neutral Au 53% more weakly, though measurements average over sites. A weaker check of sites, mostly against images of nitride alloys, passed with 9 of 10: in eight cases in GaN, AlN and diamond (four from one experiment) r²SCAN puts the solute on the observed side of the core, as its size alone would, and in GaN it picks the dislocation that gathers more Al, but not the one that gathers more Mg. Binding energies in other hosts, and the charge levels, are unchecked. In 15 repeats, a cell with 1.8 times the atoms changed r²SCAN's binding by 0.025 eV (3%) on average, and by up to 0.08 eV (20%) for a charged dopant in GaAs. In 5, a longer line changed it by 0.016 eV (1%) on average. In 29 random cases, two searches from different seeds, one twice as wide and neither with exchanges of atoms, gave main values within 0.05 eV in 25. For a vacancy and an interstitial in SiC they differed by 0.6 and 0.7 eV (19 and 66%). In 6 cases the energy at some charge differed by over 0.1 eV, so the other charges and the levels are less sure. On 67 bindings in 14 semiconductors, r²SCAN in VASP differed by 0.024 eV (2%) on average, and at most by 0.18 eV (43%), for Cu in InP. That leaves out five in which VASP ended in another spin state, and those in which it gave no value. In 58 tests of r²SCAN, PBEsol and RPBE on small cells, these settings gave forces within 0.5% of those at 600 eV with the default cores.", "doubts": ["A charged defect's binding here includes the electrostatic potential of a charged line, which depends on the distance to the other core, and in a real crystal on its screening."], "charge": {"at_the_core": 1, "in_the_perfect_crystal": 1}, "binding_energy_eV": {"r²SCAN": 0.5, "HSE06": 0.51, "dielectric-dependent r²SCAN hybrid": 0.51}, "agreement": "All find attraction. They span 0.01 eV, or 2% of their mean size.", "by_charge": {"+1": {"r²SCAN at the core": "4 P at 2.33–2.38 Å, 0.0 μB", "r²SCAN in the perfect crystal": "4 P at 2.38–2.39 Å, 0.0 μB", "binding_eV": {"r²SCAN": 0.5, "HSE06": 0.51}}, "0": {"r²SCAN at the core": "2 P + 1 In at 2.34–2.76 Å, 1.0 μB", "r²SCAN in the perfect crystal": "4 P at 2.43 Å, 1.0 μB, and metastable, as freeing carriers to a band gains 0.32 eV"}, "−1": {"r²SCAN at the core": "2 P + 2 In at 2.35–2.90 Å, 0.0 μB", "r²SCAN in the perfect crystal": "3 P at 2.43 Å, 0.0 μB, and metastable, as freeing carriers to a band gains 1.12 eV"}, "−3": {"r²SCAN at the core": "leaves electrons in a band", "r²SCAN in the perfect crystal": "not calculated"}}, "charge_levels": {"about": "Transitions between the charges that count, in eV above the perfect crystal's valence edge, so with no shallow, hydrogen-like ones. HSE06 has only the charges that r²SCAN makes stable in or near its gap, at the core or in the crystal. The core's are given only within the window in which the clean core stays neutral, as judged by the clean array's bands and by opening or forming a bond to trap two carriers, with like trials of one.", "r²SCAN": {"crystal's_gap": 1.03, "in_the_perfect_crystal": "none found", "window": [0.22, 0.89], "at_the_core": {"+1/−1": 0.58}, "binding_eV_with_the_Fermi_level_at_the_window's_ends": [0.5, 1.11]}, "HSE06": {"crystal's_gap": 1.36, "in_the_perfect_crystal": "none found", "window": [0.24, 1.2], "at_the_core": {"+1/−1": 0.86}, "binding_eV_with_the_Fermi_level_at_the_window's_ends": [0.51, 1.18]}}, "by_place": {"about": "r²SCAN's binding at each unlike place that it relaxed, with the charge +1 there and in the perfect crystal.", "columns": ["x from the core's middle (Å)", "y", "the clean site's volume (% over the crystal's)", "nearest atoms", "binding (eV)"], "rows": [[2.0, 4.3, -5.2, "4 P at 2.33–2.38 Å", 0.5], [2.6, 1.0, 2.7, "3 P + 1 In at 2.35–2.65 Å", 0.35], [-1.6, 4.3, -5.5, "4 P at 2.33–2.36 Å", 0.32], [0.1, 1.2, 22.7, "2 P + 1 In at 2.33–2.79 Å", 0.16], [-9.7, -9.6, 0.0, "4 P at 2.37–2.39 Å", 0.02, "between the dislocations"]]}, "structures_in_r²SCAN": {"about": "Of the main states. Atoms are given in Å from the guest, with z along the line, and at the core y normal to {111}. The crystal's nearest neighbours are 2.56 Å apart. A Löwdin charge depends on its basis, and suits only a comparison of the two places.", "clean_core": {"period_ang": 4.18, "in_8.35_ang_of_line": {"rings_of_3_4_5_or_7_atoms": {"5": 2, "7": 6}, "atoms_without_their_four_usual_neighbours": {"In bonded to 1 In and 2 P": 2, "In bonded to 1 In and 3 P": 2}}, "shortest_and_longest_bonds_ang": {"In–P": [2.48, 2.73], "In–In": [2.75, 2.75]}, "least_and_greatest_bond_angle_deg": [92, 144]}, "at_the_core": {"ang_from_the_core's_middle": 4.7, "side": "the extra half-plane's (compressed)", "clean_site's_Voronoi_volume_percent_over_the_crystal's": -5.2, "clean_site's_neighbours": {"P": 4}, "electron's_potential_energy_at_the_clean_site_over_the_far_atoms'_eV": 0.16, "nearest_atoms": "4 P at 2.33–2.38 Å", "ang_off_its_site": 0.04, "host_atoms_that_moved_over_0.3_bonds": 0, "Lowdin_charge_e": 0.35, "moment_added_to_the_cell_muB": 0.0, "charge_correction_eV": 0.06, "atoms": ["Ge 0.00 0.00 0.00", "P 0.02 2.33 0.03", "P 1.07 -0.83 1.90", "P -2.19 -0.80 0.08", "P 1.04 -0.83 -1.97", "In 0.64 -3.37 1.82", "In -1.98 -3.18 1.04", "In 3.52 -0.12 1.86", "In -3.47 0.00 -2.00", "In 2.44 3.20 -0.08", "In -1.16 3.26 -2.05", "In -1.17 3.27 2.14", "In 0.56 -3.36 -2.26", "In -3.48 0.00 2.21", "In 0.00 0.01 4.13", "In 3.49 -0.13 -2.23", "In 0.00 0.01 -4.17"]}, "in_the_perfect_crystal": {"nearest_atoms": "4 P at 2.38–2.39 Å", "ang_off_its_site": 0.0, "host_atoms_that_moved_over_0.3_bonds": 0, "Lowdin_charge_e": 0.35, "moment_added_to_the_cell_muB": 0.0, "charge_correction_eV": 0.06, "atoms": ["Ge 0.00 0.00 0.00", "P 0.00 2.38 0.00", "P -2.25 -0.80 0.00", "P 1.12 -0.79 1.95", "P 1.12 -0.79 -1.95", "In -1.21 3.36 2.10", "In -1.21 3.36 -2.10", "In -3.58 0.02 -2.10", "In -3.58 0.02 2.10", "In 3.60 0.02 2.05", "In 1.18 -3.40 2.05", "In 1.18 -3.40 -2.05", "In 3.60 0.02 -2.05", "In -2.37 -3.41 0.00", "In 2.42 3.37 0.00", "In -0.03 0.02 4.15", "In -0.03 0.02 -4.16"]}}, "run_times": ["r²SCAN relaxation of the host alone in the dipole's cell, with a search for lower electronic states, in our DFT code (576 atoms): 53 s on one H200.", "a search of a defect's sites and shapes, with the learned potential PET-MAD, 2 runs (576 atoms): 192 to 271 s each on 16 vCPUs (AMD EPYC, Intel Xeon).", "r²SCAN relaxation of the defect in the dipole's cell, with a search for lower electronic states, in our DFT code, 25 runs (576 atoms): 51 to 178 s each on one H100.", "relaxations with a learned potential, and not DFT, 7 runs (576 atoms): 4 to 9 s each on one shared H100.", "r²SCAN relaxation of the host after the guest has left, in the dipole's cell, with a search for lower electronic states, in our DFT code, 4 runs (576 atoms): 57 to 75 s each on one H100.", "HSE06 single point of the defect in the dipole's cell, with a search for lower electronic states, in our DFT code, 2 runs (576 atoms): 115 to 126 s each on one H100.", "HSE06 single point of the host alone in the dipole's cell, with a search for lower electronic states, in our DFT code (576 atoms): 116 s on one H100.", "r²SCAN relaxation of carriers that the clean core traps, in the dipole's cell, with a search for lower electronic states, in our DFT code, 6 runs (576 atoms): 145 to 476 s each on one H100.", "HSE06 single point of carriers that the clean core traps, in the dipole's cell, with a search for lower electronic states, in our DFT code, 3 runs (576 atoms): 125 to 128 s each on one H100.", "dielectric-dependent r²SCAN hybrid single point of the defect in the dipole's cell, with a search for lower electronic states, in our DFT code (576 atoms): 160 s on one H100.", "dielectric-dependent r²SCAN hybrid single point of the host alone in the dipole's cell, with a search for lower electronic states, in our DFT code (576 atoms): 153 s on one H100.", "r²SCAN relaxation of the host alone in the perfect supercell, with a search for lower electronic states, in our DFT code (576 atoms): 46 s on one H100.", "r²SCAN relaxation of the defect in the perfect supercell, with a search for lower electronic states, in our DFT code, 5 runs (576 atoms): 50 to 162 s each on one H100.", "HSE06 single point of the defect in the perfect supercell, with a search for lower electronic states, in our DFT code, 2 runs (576 atoms): 120 to 152 s each on one H100.", "HSE06 single point of the host alone in the perfect supercell, with a search for lower electronic states, in our DFT code (576 atoms): 111 s on one H200.", "dielectric-dependent r²SCAN hybrid single point of the defect in the perfect supercell, with a search for lower electronic states, in our DFT code (576 atoms): 166 s on one H100.", "dielectric-dependent r²SCAN hybrid single point of the host alone in the perfect supercell, with a search for lower electronic states, in our DFT code (576 atoms): 148 s on one H200."]}